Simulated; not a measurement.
{"formula": "Y3CuSiS7", "space_group": "P6_3", "property": "point defect", "of": {"defect": "Ho on Y's site"}, "method": {"name": "r²SCAN supercell at one k-point, searched from several starting structures in PBEsol, corrected for its size, and set against HSE06's band edges, with the 4f electrons of Ho held in the core, as many as Ho³⁺ has", "program": "VASP 6.6.1, with our DFT code for the band edges and the permittivity, and pydefect 0.10.1 for the correction", "known_error": "This sort of defect wasn't checked systematically, but donors' levels deeper than 0.1 eV were 0.4 eV from measured ones on average, and anion vacancies' 0.6 eV; any level at which the 4f shell of Ho gains or loses an electron is missing, and so is any charge that needs one, and localised holes were up to 0.8 eV too deep; formation energies were 0.5 eV off for Schottky and Frenkel pairs, nearly all in halides, and a like calculation of neutral oxygen vacancies was 0.8 eV off."}, "notes": ["Charges from +2 to −2 were calculated, in a supercell of 48 atoms whose images lie 9.9 Å apart. There, at one mean-value k-point, away from Γ, VASP relaxed 16 defect structures with PBEsol, and then, with r²SCAN, the best at each charge that the defect held. A relaxation stops, often at its first step in the second functional, once it is predicted to gain under 4 meV more in the first or 8 meV in the second, and that gain is counted. One that runs out of steps may have up to 50 meV left. The size correction (after Kumagai and Oba) uses a static permittivity of 14.5 to 17.0 by axis.", "The 4f electrons of Ho are held in the core, so any band edge, level or trapping that they would bring is left out.", "The remaining notes are on the crystal's structure and ground state.", "r²SCAN puts Cu's and Ag's filled d levels too high, so such a compound's gap is typically 0.6 to 1.1 eV too narrow, and can close."], "caution": "Some of these results are doubtful; see the notes after them.", "values": {"host_band_gap_eV": 2.75, "stable_charges": [1, 0], "transition_levels": [{"charges": "+1/0", "above_valence_band_eV": 0.12, "below_conduction_band_eV": 2.63}], "formation_energy_with_fermi_level_at_valence_band_top_eV": {"+2": 0.62, "+1": -0.04, "0": 0.07}, "formation_energy_with_fermi_level_in_mid_gap_eV": 0.07, "growth_for_these_energies": {"favours_the_defect": "most", "chemical_potentials_from_elements_at_0_K_eV": {"Ho": -4.21, "Y": -4.23}, "in_equilibrium_with": ["solid Ho₃CuSiS₇ from the Materials Project"]}, "unpaired_electrons_outside_4f_shells": {"+1": 1, "0": 0}}, "structure": {"cell": {"a": 9.887, "c": 5.704}, "sites": [["Y", "6c", 0.1291, 0.3574, 0], ["Cu", "2a", 0, 0, 0.4558], ["Si", "2b", "1/3", "2/3", 0.5892], ["S", "2b", "1/3", "2/3", 0.2209], ["S", "6c", 0.0941, 0.2565, 0.4713], ["S", "6c", 0.1072, 0.5835, 0.7375]], "relaxed_in": "r²SCAN", "starting_structure": "a calculated one from the Materials Project"}, "ground_state": {"method": "r²SCAN", "program": "our DFT code", "energy_above_hull_meV_per_atom": 0, "magnetic_order": "none"}, "notes_on_the_results": {"notes": ["Aligned by the mean electrostatic potential, HSE06's valence-band top lies 0.52 eV below r²SCAN's, and its conduction-band bottom 0.15 eV above r²SCAN's, whose gap is 2.08 eV with the supercell's settings. Unless it is said below, a deep level stays put while those edges move, so its depth changes by that edge's shift.", "At the level (+1/0) the hole is localised on a single Cu (one with 3 S neighbours). Its energy is taken from the orbital that it empties, in the distorted cell with that orbital filled, since r²SCAN would spread it out, and moves with the valence-band top from r²SCAN to HSE06. In our tests holes that spread this far over their neighbours came out 0.2 to 0.3 eV too deep in a cell of the usual size.", "At a charge of 0, it has 8 S at 2.74 to 3.13 Å and 1 Cu at 3.08 Å, where Y had 8 S at 2.76 to 3.14 Å and 1 Cu at 3.11 Å. At a charge of +1 the defect has the localised hole. 40% of its orbital is on one Cu, with 25% in all on three S nearby. The Cu's 3 bonds to S, of 2.22 Å, change by between −0.03 and +0.01 Å.", "At a charge of +2 it or the atoms near it can rearrange, but the best such structure that was found misses being stable by 0.66 eV where it comes nearest: it has 8 S at 2.68 to 3.16 Å, where Y had 8 S at 2.76 to 3.14 Å and 1 Cu at 3.11 Å (of which 1 Cu is now 3.36 Å away), and lies 0.3 Å off the site, and 2 S atoms have moved 0.6 to 0.8 Å off their sites, and two S have formed a bond of 2.22 Å.", "These further numbers aren't settled. The distortion that traps the hole costs 0.26 eV, so that its light would peak at 2.37 eV.", "With the Fermi level less than 0.04 eV above the valence-band top its energy is below zero, so it would form until it had pushed the Fermi level back.", "At a charge of +1 the hole is no deeper than so loose a carrier can come out too deep, so it may not be localised at all. An electron that might trap itself beside it wasn't sought. Only the nearest neighbours are listed, so longer bonds may be left out. HSE06 often makes so wide a gap too narrow, by a few tenths of an eV or, in the widest, by over 2 eV, so levels may lie further from one edge or both than is given, and one just inside the true gap may be missed. The edges' error also passes into the formation energies of charged states, and of those with a shallow or localised carrier."]}, "run_times": {"this_property": ["Our DFT code, r²SCAN single point (24 atoms, 36 k-points): 24 s on 4 vCPUs (Intel Xeon).", "Our DFT code, HSE06 single point with band energies (24 atoms, 36 k-points, bands at 2 k-points): 3.7 min on 16 vCPUs (Intel Xeon).", "Our DFT code, r²SCAN single point with band energies (24 atoms, 45 k-points, bands at 4 k-points): 35 s on 4 vCPUs (Intel Xeon).", "Our DFT code, r²SCAN DFPT Γ-point phonons, permittivity and Born charges with their ground state (24 atoms, 45 k-points, further k-points of its own for the field's response): 1.9 min on 16 vCPUs (AMD EPYC).", "pydefect, finite-size charge corrections, 20 runs: 2 to 5 s each on 4 vCPUs (AMD EPYC), summing to 70 s.", "Its runs, timed or not, include those on the perfect crystal, and any on an element, but not those behind its hull of competing phases."]}}